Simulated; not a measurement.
{"material": "amorphous Zr₅₈Hf₃₀La₁₂ oxynitride with 27% N", "family": "amorphous high-κ oxides", "design": {"base": "Zr", "second": "Hf", "second_percent": 30, "third": "La", "third_percent": 12, "fourth": null, "fourth_percent": 0, "nitrogen": 27}, "nominal_atomic_percent": {"Hf": 11.07, "La": 4.43, "N": 17.03, "O": 46.06, "Zr": 21.41}, "method": "One cell of this glass, which learned potentials quenched from the melt and DFT then relaxed. One cell's values scatter about the glass's. Springs kept the hot anions from pairing. So fast a quench leaves more disorder than a real glass has, and the composition may really crystallise or unmix. VASP then calculated the cells in r²SCAN+rVV10 at one k-point, without spin. A cell counts as relaxed if no force is over 0.15 eV/Å. A learned potential proposes how the ions follow a strain or a field, and directions in which it slides are pinned. That can leave one cell's modulus a fifth too high. The moduli are Voigt's averages, an upper bound. Neighbours are counted within 1.32 times the cation's usual distance to its three nearest anions, and their means are over the cations. The mean bond length averages each kind of bond's median. The formation energy is from the elements' crystals and molecules, whose runs had their own cutoff and k-meshes, with no correction. The electrons' responses are plain r²SCAN's. The spectrum is of independent electrons on a finer mesh, with the empty bands raised by HSE06's shift. Tauc's line is fitted where α is 30,000 to 200,000 per cm, and no gap is given where it ends well below the cells' lowest transitions. The index is at 633 nm, from ε∞ in a finite field, with that spectrum's dispersion.", "check_against_measurements": {"summary": "Against measurements on dense films and bulk glasses of oxides and oxynitrides, this method's mean error, and its root-mean-square error in a change, were: density 1% low and 5% (45 cases); Young's modulus 18% low and 21% (29 cases); index 1% high and 3% (34 cases); dielectric constant κ 3% low and 37% (76 cases); Tauc gap 13% low and 23% (31 cases, and 1 with no value). Over amorphous materials of all sorts, they were 1% high and 2% for 50 bond lengths, and 1% high and 13% for 53 coordination numbers. No formation energy or thermal conductivity was compared.", "properties": {"density": {"bar": "met", "least_change_taken_as_resolved": "12%"}, "Young's modulus": {"bar": "missed, with an error in a change of 21% (23% among films), against a bar of 11% and 64% for predicting no change", "least_change_taken_as_resolved": "26%"}, "refractive index": {"bar": "missed, with an error in a change of 4.1% among films, against a bar of 3.5% and 19% for predicting no change", "least_change_taken_as_resolved": "7%"}, "dielectric constant κ": {"bar": "missed, with an error in a change of 37% (45% among films), against a bar of 15% and 90% for predicting no change", "least_change_taken_as_resolved": "57%"}, "Tauc gap": {"bar": "missed, with an error in a change of 23%, against a bar of 9% and 39% for predicting no change", "least_change_taken_as_resolved": "26%"}, "mean bond length": {"bar": "missed, with an error in a change of 2.7% among films, against a bar of 2% and 22% for predicting no change", "least_change_taken_as_resolved": "4%"}, "mean coordination number": {"bar": "missed, with an error in a change of 13% (15% among films), against a bar of 10% and 69% for predicting no change", "least_change_taken_as_resolved": "17%"}}}, "known_limit": "In the comparison with measurements, five of nine films with much La or Zr had a calculated κ of 1.6 to 1.8 times the measured one, though two of LaLuO₃ had a third too little. So a rise in κ that comes from adding either may not be real.", "atoms_in_the_cell": {"Hf": 11, "La": 5, "N": 17, "O": 46, "Zr": 21}, "density_g_per_cm3": 6.638, "youngs_modulus_gpa": 123.592, "mean_coordination": 5.973, "mean_bond_length_angstrom": 2.178, "formation_energy_ev_per_atom": -3.102, "bulk_modulus_gpa": 114.313, "shear_modulus_gpa": 46.822, "failures": [], "structure_from_the_learned_potential": {"cubic_cell_side_angstrom": 11.163, "positions_angstrom": {"Hf": [[10.463, 5.778, 9.705], [0.115, 7.78, 1.733], [10.972, 10.333, 0.059], [1.992, 2.965, 3.784], [8.926, 7.054, 4.762], [5.359, 7.454, 2.482], [8.49, 3.52, 0.157], [2.739, 9.023, 5.194], [1.93, 6.212, 3.668], [6.303, 1.101, 1.293], [4.017, 2.572, 7.428]], "La": [[6.892, 3.832, 3.661], [10.995, 2.151, 9.416], [7.839, 3.647, 7.654], [7.996, 0.541, 5.417], [2.792, 10.532, 1.779]], "N": [[0.815, 0.506, 7.872], [10.257, 11.049, 5.751], [7.046, 2.0, 10.617], [10.461, 2.966, 0.851], [2.075, 4.199, 2.18], [0.668, 6.53, 0.006], [5.542, 1.49, 6.325], [2.458, 6.813, 5.612], [11.133, 2.293, 3.854], [0.084, 10.83, 2.111], [6.897, 4.766, 10.576], [6.871, 9.755, 6.454], [9.674, 0.62, 10.787], [6.399, 7.883, 9.512], [0.667, 9.424, 9.409], [7.187, 8.034, 3.691], [1.359, 8.276, 3.538]], "O": [[10.279, 8.324, 5.879], [3.183, 4.542, 7.498], [4.291, 8.597, 6.787], [0.849, 4.193, 10.084], [9.35, 5.519, 0.343], [10.137, 5.744, 6.066], [3.279, 6.693, 9.068], [7.199, 10.452, 0.669], [1.543, 10.691, 4.793], [8.066, 2.504, 1.974], [4.453, 8.376, 4.064], [3.481, 9.384, 9.891], [9.434, 3.959, 9.383], [9.714, 8.734, 0.704], [1.138, 4.621, 4.781], [1.41, 8.868, 6.84], [6.884, 7.885, 1.034], [2.929, 1.28, 3.089], [5.438, 6.18, 5.952], [0.715, 6.533, 8.43], [4.285, 3.471, 3.828], [3.575, 6.375, 2.569], [1.484, 8.897, 0.713], [4.086, 10.654, 5.27], [6.146, 1.115, 3.385], [4.425, 8.683, 1.207], [5.218, 2.853, 1.237], [3.684, 0.656, 8.1], [6.209, 10.547, 9.067], [0.093, 5.978, 2.662], [8.491, 1.507, 8.049], [8.344, 2.993, 5.378], [8.793, 5.215, 3.95], [5.933, 5.483, 2.353], [8.943, 6.952, 9.13], [8.761, 10.897, 3.193], [10.823, 2.917, 6.689], [9.803, 8.269, 3.233], [7.749, 7.209, 6.401], [9.06, 9.861, 8.553], [3.995, 4.843, 11.048], [4.72, 0.127, 0.575], [3.461, 2.864, 9.44], [1.488, 0.509, 10.868], [5.661, 3.493, 8.249], [2.692, 2.184, 5.724]], "Zr": [[2.686, 4.758, 9.504], [7.686, 8.486, 8.066], [2.255, 10.907, 9.237], [10.076, 1.452, 2.172], [10.966, 9.953, 4.03], [3.87, 6.483, 7.036], [7.557, 6.643, 10.709], [4.473, 1.333, 4.504], [7.981, 0.416, 9.623], [10.855, 9.913, 7.491], [5.512, 9.363, 10.772], [10.27, 3.926, 5.011], [5.149, 10.699, 7.137], [0.646, 1.238, 5.979], [0.574, 6.956, 6.486], [4.118, 4.458, 1.921], [8.209, 9.196, 2.15], [6.029, 8.129, 5.432], [5.454, 3.366, 10.326], [1.872, 7.928, 10.045], [0.401, 4.636, 1.109]]}}, "structure_relaxed_by_dft": {"cubic_cell_side_angstrom": 11.154, "positions_angstrom": {"Hf": [[10.434, 5.771, 9.732], [0.117, 7.771, 1.754], [10.952, 10.306, 0.043], [1.982, 2.939, 3.776], [8.937, 7.056, 4.779], [5.332, 7.457, 2.484], [8.459, 3.526, 0.141], [2.751, 9.029, 5.195], [1.95, 6.203, 3.687], [6.329, 1.123, 1.294], [3.992, 2.568, 7.398]], "La": [[6.871, 3.842, 3.663], [10.954, 2.155, 9.397], [7.806, 3.579, 7.644], [7.981, 0.542, 5.382], [2.785, 10.568, 1.718]], "N": [[0.822, 0.519, 7.879], [10.257, 11.047, 5.738], [7.045, 2.016, 10.582], [10.437, 2.988, 0.82], [2.096, 4.174, 2.176], [0.661, 6.53, 0.039], [5.559, 1.501, 6.327], [2.461, 6.811, 5.619], [11.118, 2.301, 3.822], [0.1, 10.822, 2.103], [6.856, 4.755, 10.561], [6.891, 9.744, 6.448], [9.663, 0.639, 10.843], [6.377, 7.869, 9.502], [0.676, 9.427, 9.39], [7.184, 8.032, 3.683], [1.357, 8.274, 3.557]], "O": [[10.253, 8.332, 5.942], [3.138, 4.531, 7.462], [4.306, 8.583, 6.782], [0.818, 4.198, 10.053], [9.304, 5.522, 0.348], [10.173, 5.769, 6.02], [3.28, 6.669, 9.061], [7.207, 10.468, 0.647], [1.556, 10.697, 4.791], [8.054, 2.496, 1.957], [4.443, 8.354, 4.07], [3.482, 9.384, 9.91], [9.4, 3.974, 9.362], [9.701, 8.728, 0.72], [1.168, 4.585, 4.771], [1.417, 8.88, 6.836], [6.839, 7.923, 1.029], [2.948, 1.264, 3.087], [5.431, 6.147, 5.9], [0.697, 6.543, 8.468], [4.32, 3.464, 3.812], [3.56, 6.375, 2.541], [1.454, 8.895, 0.706], [4.121, 10.632, 5.257], [6.168, 1.104, 3.383], [4.397, 8.709, 1.232], [5.233, 2.848, 1.231], [3.691, 0.643, 8.069], [6.202, 10.541, 9.071], [0.109, 5.965, 2.68], [8.568, 1.468, 8.095], [8.331, 2.998, 5.384], [8.772, 5.216, 3.966], [5.932, 5.493, 2.334], [8.911, 6.933, 9.122], [8.767, 10.9, 3.171], [10.815, 2.921, 6.676], [9.787, 8.264, 3.249], [7.734, 7.183, 6.394], [9.065, 9.829, 8.61], [3.962, 4.798, 11.025], [4.739, 0.151, 0.556], [3.414, 2.832, 9.399], [1.468, 0.518, 10.857], [5.613, 3.551, 8.218], [2.715, 2.182, 5.706]], "Zr": [[2.662, 4.743, 9.471], [7.694, 8.445, 8.077], [2.27, 10.921, 9.233], [10.073, 1.454, 2.137], [10.977, 9.959, 4.014], [3.886, 6.455, 7.028], [7.52, 6.629, 10.723], [4.49, 1.323, 4.495], [7.987, 0.368, 9.65], [10.829, 9.902, 7.496], [5.508, 9.372, 10.796], [10.267, 3.935, 4.998], [5.165, 10.673, 7.143], [0.644, 1.227, 5.988], [0.592, 6.966, 6.527], [4.129, 4.454, 1.901], [8.199, 9.193, 2.157], [6.037, 8.112, 5.429], [5.422, 3.343, 10.289], [1.876, 7.923, 10.047], [0.433, 4.621, 1.117]]}}, "run_times": ["melt and quench on the learned potential PET-MAD-S 1.6 (with VASP's single points, to correct its pressure), 6 runs (98 to 103 atoms): 6,703 to 8,999 s each on 4 vCPUs (AMD EPYC).", "r²SCAN+rVV10 relaxation in VASP, 6 runs (98 to 103 atoms): 586 to 2,304 s each on 16 vCPUs (AMD EPYC, Intel Xeon).", "r²SCAN response to a field in VASP, 4 runs (100 to 103 atoms): 1,865 to 3,655 s each on 16 vCPUs (AMD EPYC).", "r²SCAN+rVV10 force constants in VASP, 4 runs (100 to 103 atoms): 619 to 1,743 s each on 16 vCPUs (AMD EPYC).", "r²SCAN+rVV10 elastic constants in VASP, 6 runs (98 to 103 atoms): 956 to 1,695 s each on 16 vCPUs (AMD EPYC, Intel Xeon).", "HSE06 levels in VASP, 4 runs (100 to 103 atoms): 235 to 363 s each on 16 vCPUs (AMD EPYC, Intel Xeon).", "r²SCAN optical spectrum in VASP, 4 runs (100 to 103 atoms): 537 to 1,299 s each on 16 vCPUs (AMD EPYC)."]}